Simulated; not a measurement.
{"formula": "Sc4PdInAl2", "space_group": "R-3m", "property": "electric field gradients and quadrupole couplings", "method": {"name": "r²SCAN", "program": "our DFT code", "known_error": "In our tests on 74 crystals, 83 quadrupole couplings of various elements lay typically 10% from the measured ones, and within 25% four times in five, though small ones can be far off."}, "notes": ["The gradients are for atoms at rest. Vzz is the tensor's principal value of largest size. A coupling is the size of eQVzz/h, for the isotope's tabulated quadrupole moment Q (Stone, IAEA, INDC(NDS)-0833, 2021). A site's number counts its element's sites in the structure's order.", "Spin–orbit coupling is left out, which can move the gradients at and beside In. In our tests it moved some heavy elements' by next to nothing, and Bi's in Bi₂Se₃ by over half.", "The gradient at Pd is what is left of large parts that cancel. In our repeats of gradients over 0.3 × 10²¹ V/m² that passed our other checks, our DFT code's and VASP's sizes differed by over a quarter at 3 of 36 sites of Pd and 12 of 55 of Pt."], "caution": "Some of these results are doubtful; see the notes after them.", "structure": {"cell": {"a": 4.826, "c": 23.619}, "sites": [["Sc", "6c", 0, 0, 0.1195], ["Sc", "6c", 0, 0, 0.3709], ["Pd", "3a", 0, 0, 0], ["In", "3b", 0, 0, 0.5], ["Al", "6c", 0, 0, 0.2489]], "relaxed_in": "r²SCAN", "starting_structure": "a calculated one from the Alexandria database"}, "values": {"sites": {"Sc1": {"Vzz_1e21_V_per_m2": -1.15, "asymmetry": 0.0, "isotope": "45Sc", "quadrupole_coupling_size_MHz": 6.14, "highest_NQR_line_MHz": 1.32}, "Sc2": {"Vzz_1e21_V_per_m2": 1.37, "asymmetry": 0.0, "isotope": "45Sc", "quadrupole_coupling_size_MHz": 7.27, "highest_NQR_line_MHz": 1.56}, "Pd": {"Vzz_1e21_V_per_m2": 3.18, "asymmetry": 0.0, "isotope": "105Pd", "quadrupole_coupling_size_MHz": 50.7, "highest_NQR_line_MHz": 15.2}, "In": {"Vzz_1e21_V_per_m2": -2.28, "asymmetry": 0.0, "isotope": "115In", "quadrupole_coupling_size_MHz": 42.5, "highest_NQR_line_MHz": 7.08}, "Al": {"Vzz_1e21_V_per_m2": 0.16, "asymmetry": 0.0, "Vzz_axis": "along c (towards a neighbouring Sc)", "isotope": "27Al", "quadrupole_coupling_size_MHz": 0.567, "highest_NQR_line_MHz": 0.17}}}, "ground_state": {"method": "r²SCAN", "program": "our DFT code", "energy_above_hull_meV_per_atom": 86, "magnetic_order": "none"}, "notes_on_the_results": {"notes": ["By Löwdin's projections, Al's p orbital along the axis of Vzz holds 0.88 electrons, and the two across it 0.89 each on average. These counts move charge from anions to cations, so they compare only between sites with like neighbours, and to about 0.03 electron. In our tests an imbalance of under 0.2 electron followed the gradient poorly.", "At Sc1, Sc2, Pd and In, a coarser mesh of k-points may change the gradient by up to a quarter, or by 0.04 × 10²¹ V/m² where it is small."]}, "run_times": {"this_property": ["Our DFT code, r²SCAN single point with electric field gradients, 2 runs (8 atoms): 7 s (1,323 k-points) and 14 s (2,916 k-points) on 16 vCPUs (AMD EPYC).", "Our DFT code, r²SCAN single point (8 atoms, 500 k-points): 12 s on 4 vCPUs (AMD EPYC).", "Together these used 6.4 vCPU-minutes."]}}